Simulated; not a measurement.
{"formula": "ZnNiF4", "space_group": "Cmmm", "property": "dielectric response", "method": {"name": "r²SCAN+U (U = 2.4 eV on Ni) finite displacements for the vibrations and the Born charges, by forces and Berry phases, and HSE06 perturbation theory for the electronic permittivity, at 0 K, in its magnetic order and averaged over that order's domains", "program": "dft", "known_error": "In our tests of this method on magnetic insulators in which HSE06 gave a value, most of them with a U, the electronic permittivity was typically 5% from the measured one (12 crystals, whose mean errors reached 10%), and the static one typically 7% (15, many measured at room temperature, whose mean errors reached 21%)."}, "notes": ["Perturbation theory here doesn't take r²SCAN with spin, so the electronic permittivity is HSE06's, on the same structure.", "The indices and the reflectance, at normal incidence, hold well below the gap and above the vibrations, and the polarisability is by Clausius and Mossotti's relation. A single permittivity is a mean over directions, and the single index and the reflectance follow from the mean electronic permittivity. The principal indices are listed lowest first, and the birefringence is their spread.", "Tensors have x along a and y in the plane of a and b, and a Born tensor is that of the atom at its site's listed position, with a row for each direction of the field. An element's sites are numbered in the structure's order.", "The listed frequencies are harmonic, at Γ and transverse, with each degenerate set given once. Stability away from Γ wasn't calculated.", "The remaining notes are on the crystal's structure and ground state.", "In our tests on five chlorides and bromides, the gap in r²SCAN with a U was up to 1.5 eV too narrow. We have tested no fluoride, whose gap may be several eV too narrow.", "r²SCAN+U can choose the wrong magnetic order, or give one to a crystal that really has none."], "values": {"static_permittivity": 5.92, "electronic_permittivity": 2.37, "ionic_permittivity": 3.55, "refractive_index": 1.54, "principal_refractive_indices": [1.522, 1.531, 1.562], "birefringence": 0.039, "reflectance_below_the_gap": 0.045, "electronic_polarisability_Å3_per_formula_unit": 5.09, "static_permittivity_tensor": [[6.2, 0, 0], [0, 5.95, 0], [0, 0, 5.6]], "electronic_permittivity_tensor": [[2.32, 0, 0], [0, 2.34, 0], [0, 0, 2.44]], "born_charges_e": [{"site": "Zn", "mean": 2.31, "tensor": [[2.4, 0, 0], [0, 2.13, 0], [0, 0, 2.41]]}, {"site": "Ni", "mean": 2.14, "tensor": [[1.85, 0, 0], [0, 2.24, 0], [0, 0, 2.32]]}, {"site": "F1", "mean": -1.1, "tensor": [[-1.45, 0, 0], [0, -0.63, 0], [0, 0, -1.21]]}, {"site": "F2", "mean": -1.13, "tensor": [[-0.67, 0, 0], [0, -1.55, 0], [0, 0, -1.15]]}], "infrared_active_frequencies_cm-1": [137, 192, 194, 258, 281, 335, 383, 407, 424], "permittivity_that_each_adds": [0.07, 0.68, 0.91, 0.03, 0.04, 0.9, 0.08, 0.49, 0.36], "other_optical_frequencies_cm-1": [59, 254, 256, 301, 379, 528], "highest_polar_longitudinal_frequency_cm-1": 535}, "structure": {"cell": {"a": 6.63, "b": 6.62, "c": 3.101}, "sites": [["Zn", "2a", 0, 0, 0], ["Ni", "2c", 0.5, 0, 0.5], ["F", "4g", 0.3048, 0, 0], ["F", "4j", 0, 0.1981, 0.5]], "relaxed_in": "r²SCAN+U (U = 2.4 eV on Ni)", "starting_structure": "a calculated one from the Open Quantum Materials Database"}, "ground_state": {"method": "r²SCAN+U", "program": "dft", "energy_above_hull_meV_per_atom": 2, "magnetic_order": "antiferromagnetic"}, "notes_on_the_results": {"notes": ["Of the 3.55 that the ions add to the mean permittivity, 0.91 comes from the vibration at 194 cm⁻¹ (kinetic energy 76% F and 17% Zn), 0.90 from that at 335 cm⁻¹ (66% F, 20% Zn and 14% Ni) and 0.68 from that at 192 cm⁻¹ (64% F and 36% Zn). The polar vibrations' mean frequency, weighted by what each adds and taken over inverse squares, is 247 cm⁻¹. That leaves out those under 192 cm⁻¹, which together add only 0.07.", "The lowest optical vibration's kinetic energy is 100% F, and the highest one's 100% F.", "The structure's symmetry forbids piezoelectricity.", "For comparison, the crystal was relaxed again and calculated wholly in PBEsol, with a U of 6.2 eV on Ni. Its volume there is 0.6% larger. Its gap on the k-mesh is then 4.05 eV. That gives a mean electronic permittivity of 2.63 and a static one of 6.40, with the lowest vibration at 62 cm⁻¹. That relaxation, and any run in PBEsol with phonons or Berry phases, count in this record's times, but not in its values."]}, "run_times": {"this_property": ["r²SCAN+U finite-difference Γ-point phonons with their ground state (12 atoms, 64 k-points, spin-polarised): 50 s on 16 vCPUs (AMD EPYC).", "r²SCAN+U single point with Berry-phase polarisation, 13 runs (12 atoms, 80 k-points, spin-polarised): 11 to 30 s each on 4 vCPUs (AMD EPYC), summing to 5.3 min.", "HSE06 single point (12 atoms, 24 k-points, spin-polarised): 11 s on 16 vCPUs (AMD EPYC).", "HSE06 DFPT permittivity and Born charges with their ground state (12 atoms, 24 k-points, further k-points of its own for the field's response, spin-polarised): 95 s on 16 vCPUs (AMD EPYC).", "PBEsol+U single point, 2 runs (12 atoms, spin-polarised): 7 s (64 k-points) and 16 s (256 k-points) on 4 vCPUs (AMD EPYC).", "PBEsol+U relaxation (12 atoms, 64 k-points, spin-polarised, 6 steps): 14 s on 4 vCPUs (AMD EPYC).", "PBEsol+U single point with band energies (12 atoms, 256 k-points, bands at 133 k-points, spin-polarised): 14 s on 16 vCPUs (AMD EPYC).", "PBEsol+U single point with band energies (12 atoms, 256 k-points, bands at 5 k-points, spin-polarised): 11 s on 4 vCPUs (AMD EPYC).", "PBEsol+U DFPT Γ-point phonons, permittivity and Born charges with their ground state (12 atoms, 64 k-points, further k-points of its own for the field's response, spin-polarised): 31 s on 16 vCPUs (AMD EPYC).", "Together these used 78 vCPU-minutes."]}}